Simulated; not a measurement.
{"formula": "La6CoRuIn2", "space_group": "Fm-3m", "property": "optical response and colour of a metal", "method": {"name": "r²SCAN", "program": "dft", "known_error": "In our tests on 21 metals, its reflectance near 633 nm missed the measured one by 4 percentage points in the median, but by 19 to 28 in copper, TiN and AuAl₂, and in an earlier test by 38 in VN."}, "notes": ["The spectrum is that of independent particles, without local fields or spin–orbit coupling. The free electrons' damping isn't calculated, but taken as 0.1 eV. The transitions between bands are smeared by 0.1 eV, and their lifetimes, which would smooth peaks and dips, are left out.", "A reflectance is a flat surface's at normal incidence, and the colour is that of its mirror reflection in daylight. They and ε are means over polarisations. The film is free-standing and has that mean ε, and the sunlight is AM1.5G. The sphere is far smaller than the wavelength, and a value for a range is a mean over photon energy. The dip is the lowest clear local minimum from 390 to 750 nm, and its place is only rough.", "r²SCAN misplaces the f levels of La, so the transitions from or to them are unreliable.", "The lowest plasmon is taken as the first energy at which ε₁ rises through zero with an ε₂ under 2, or under 5 if that zero is sharp. The strongest peak of energy loss can lie far higher. Over 8 eV ε₁ often grazes zero, so the plasmon can be many eV wide, and another zero could have counted. Its energy hasn't been tested against measurement.", "The remaining notes are on the crystal's structure and ground state.", "r²SCAN puts the magnetic metals Cr, Fe and Co too low in energy beside many of their compounds, so one that has been made can seem unstable, most of all where that element is among its competing phases."], "structure": {"cell": {"a": 10.755}, "sites": [["La", "24e", 0.2468, 0, 0], ["Co", "4a", 0, 0, 0], ["Ru", "4b", 0.5, 0.5, 0.5], ["In", "8c", 0.25, 0.25, 0.25]], "relaxed_in": "r²SCAN", "starting_structure": "a calculated one from the Alexandria database"}, "values": {"unscreened_plasma_energy_of_free_electrons_eV": 3.58, "lowest_plasmon_eV": 10.35, "interband_onset_eV": null, "reflectance_percent": {"450 nm": 47, "550 nm": 52, "633 nm": 53, "650 nm": 55}, "permittivity_at_633_nm": {"ε1": -2.5, "ε2": 16}, "dip_in_reflectance": {"wavelength_nm": 410, "reflectance_percent": 42}, "interband_ε2": {"0.5 eV": 51, "0.75 eV": 60, "1 eV": 48, "1.25 eV": 21, "1.5 eV": 21, "2 eV": 16, "3 eV": 11, "5 eV": 7.5}, "plasmonic_quality_−ε1/ε2_at_633_nm": 0.16, "colour_CIELAB": {"L*": 77, "a*": -3, "b*": 5, "C*": 6}, "sunlight_absorbed_by_an_opaque_piece_percent": 41, "daylight_through_a_10_nm_film_percent": 27, "absorption_of_a_small_sphere_in_water_um2_per_um3": {"400 to 700 nm": 19, "700 to 1350 nm": 5.9}, "mean_interband_ε2_from_800_to_2500_nm": 41}, "ground_state": {"method": "r²SCAN", "program": "dft", "energy_above_hull_meV_per_atom": 59, "magnetic_order": "none"}, "notes_on_the_results": {"notes": ["The mean ε₁ first rises through zero at 0.59 eV, but with an ε₂ of 58 that is too damped to count as a plasmon. The lowest zero that is sharp, or has little loss, is the plasmon at 10.35 eV.", "Up to 8 eV, the mean ε₂ of the transitions between bands has local peaks of 64 at 0.8 eV and 15 at 3.8 eV. It is already over 1 at 0.3 eV, the lowest energy that is looked at, so no onset is given. A clear window, in which it stays under 1 just above the plasmon, is looked for only where the plasmon lies under 5 eV.", "Between 0.5 and 5 eV, a small sphere of it in water absorbs with its most prominent peak at 2.82 eV, where its cross-section for each volume is 27 μm² per μm³ and ε is −0.76 + 10i. By 5 eV that cross-section has risen further, to 69. The sphere's plasmon needs ε₁ near −3.5 and a small ε₂."]}, "run_times": {"this_property": ["r²SCAN single point with independent-particle optics (10 atoms, 6×6×6 k-mesh, 230 bands, k·p interpolation between the k-points): 95 s on 4 vCPUs (AMD EPYC)."]}}